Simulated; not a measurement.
{"material": "Pm-3m HoTl(100) on I4/mmm Mn₃Ga(001)", "family": "joints between two conductors", "design": {"substrate": "Mn3Ga", "film": "HoTl", "fit": 1}, "method": "One abrupt interface between two stoichiometric slabs in vacuum, at 0 K, with the film strained to the substrate. Indices are on the axes of each space group's standard setting. Each crystal was relaxed beforehand in r²SCAN+rVV10 in VASP. The learned potential PET-MAD ranked its faces and endings, and with D3 chose the arrangement, and but for magnetic metals and some other magnets set the film's thinning and inner displacements and each slab's far face, which DFT holds as they are. r²SCAN+rVV10 in our DFT code (PAW, 480 eV, dipole correction) relaxed up to 6 Å on each side of the interface, and the same atoms of each slab alone, for up to three pairs of endings. The values are those of the pair with the highest work of separation less the cost of its two cuts, which is the potential's less what the bare slabs gain in DFT.", "check_against_measurements": {"summary": "The works were compared with published values for 30 pairs. The 6 pairs of solid elements, whose values rest on estimated surface energies, were 0.27 J/m² off (root mean square), but the 24 of a metal on a carbide, nitride or boride, mostly measured as liquid drops and then raised by 28% (the median by which the solid metals' calculated surface energies exceed their liquids' measured surface tensions), were 1.3 J/m² too high on average, and their differences hardly beat predicting none (1.15 against 1.26 J/m²). The work functions of 41 faces, nearly all of elements, were 0.31 eV off, and 0.11 eV too low on average. Works between other compounds, and the distance, are unchecked. About a fifth of the library was added after this comparison: most of its magnets, ordered alloys and semimetals, every crystal of over 24 atoms, and those with Pr, Nd or a noble gas.", "properties": {"work of separation": {"bar": "missed, with an error in a change of 1.18 J/m², against a bar of 0.45 and 1.44 for predicting no change", "least_change_taken_as_resolved": "1.45 J/m²"}, "contact potential": {"bar": "missed, with an error in a change of 0.41 eV, against a bar of 0.30 and 0.82 for predicting no change", "least_change_taken_as_resolved": "0.45 eV"}}}, "known_limit": "Where our DFT code holds a lanthanide's 4f shell in the core, it uses pslibrary's PAW files with an added f projector. That projector was set by agreement with VASP, so a repeat in VASP isn't wholly independent.", "warnings": ["r²SCAN often makes a magnetic metal's moments too large, as it may Mn₃Ga's.", "The 4f electrons of Ho are held in the core, as for a trivalent atom, by pslibrary's PAW files with an added f projector that was set by agreement with VASP.", "Nothing tests how far the two crystals would react in time, or whether this interface could be grown. Other faces, endings or oxygen contents can give very different values."], "substrate": {"formula": "Mn3Ga", "space_group": "I4/mmm", "lattice_lengths_A": [3.802, 3.802, 7.279], "face": "(001)", "cells_in_the_ending": 1, "outer_planes_before_relaxing": "Mn₂, MnGa at 1.8 Å", "on_the_relaxed_bare_face": "each element's outermost atom lies at a depth of 0.0 Å for Mn and 2.0 Å for Ga", "bare_work_function_eV": 4.28}, "film": {"formula": "HoTl", "space_group": "Pm-3m", "lattice_lengths_A": [3.731, 3.731, 3.731], "face": "(100)", "cells_in_the_ending": 1, "outer_planes_before_relaxing": "Ho, Tl at 1.9 Å", "on_the_relaxed_bare_face": "each element's outermost atom lies at a depth of 0.0 Å for Ho and 1.6 Å for Tl", "note": "The lattice lengths are the unstrained crystal's, and the bare levels the strained film's.", "bare_work_function_eV": 3.46}, "fit": "1 cell of HoTl(100) on 1 of Mn₃Ga(001), with [001] along [100], in 14.5 Å² and 24 atoms; the film is strained by +1.9% and +1.9% in the plane and −3.4% along its normal", "values": {"work_of_separation_J_per_m2": 2.72, "shortest_distance_across_A": 3.05, "contact_potential_eV": -0.82}, "standard_errors": {}, "definitions": {"work_of_separation_J_per_m2": "The energy to part the interface into two relaxed slabs, with the film still strained.", "shortest_distance_across_A": "The shortest distance between an atom of the substrate and one of the film.", "contact_potential_eV": "The film's work function less the substrate's, on the bare faces that join."}, "search": ["the learned potential PET-MAD, with D3's dispersion, relaxed 32 placings of 4 pairs of endings, and has a work of separation of 3.16 J/m² for this one", "Mn₃Ga ends, before relaxing and in one cell of its face, in Mn₂, MnGa at 1.8 Å", "HoTl ends, before relaxing and in one cell of its face, in Ho, Tl at 1.9 Å", "the potential has no spin, and was given V in place of Mn and Y in place of Ho", "in the search, magnetic Mn₃Ga kept its bulk's structure throughout"], "other_endings": ["in the same DFT with Mn₃Ga ending in MnGa, Mn₂ at 1.8 Å, which ranks 0.26 J/m² behind: contact potential −0.89 eV and work of separation 2.49 J/m², with a bare work function of 4.35 eV for Mn₃Ga and Ho–Ga nearest across (its joined cell's furthest atom, of Ho, moved 0.20 Å)", "in the same DFT with HoTl ending in Tl, Ho at 1.9 Å, which ranks 0.34 J/m² behind: contact potential −0.11 eV and work of separation 2.37 J/m², with a bare work function of 4.16 eV for HoTl and Tl–Mn nearest across (its joined cell's furthest atom, of Tl, moved 0.25 Å)"], "bonding": "shortest distance across 3.05 Å (Ho–Mn, the film's atom first); contacts within 1.17 times their covalent radii and 0.7 Å of both atoms' shortest: Ho–Mn 27.7 per nm² at 3.05–3.16 Å", "magnetism": ["bulk Mn₃Ga is ferrimagnetic, with 3.7 µB on Mn (opposed) and 2.9 µB on Mn and 2.0 µB for each formula unit, which came lowest from 10 collinear starts in VASP's r²SCAN before it was relaxed, by 82 meV for each magnetic atom; longer and non-collinear orders weren't tried, and the real crystal's may differ", "in our DFT code's spheres, which differ from VASP's, its magnetic atoms nearest the interface have 3.7 µB on Mn, against 4.0 µB on Mn at the bare face; inside the slab they have 2.9 to 3.6 µB on Mn", "with spins started as in the bulk, the joined cell has 8.4 µB, and its parts 10.1"], "moments_of_the_structures_atoms_bohr_magnetons": [-3.95, 0.06, 2.8, 2.8, -3.58, -0.08, 2.93, 2.93, -3.6, -0.09, 2.7, 2.7, -3.67, -0.08, 3.68, 3.67, 0.0, 0.06, -0.01, -0.07, -0.01, 0.03, 0.01, -0.33], "structure": {"cell_A": [[3.802, 0.0, 0.0], [0.0, 3.802, 0.0], [0.0, 0.0, 43.2]], "symbols": "Mn Ga Mn Mn Mn Ga Mn Mn Mn Ga Mn Mn Mn Ga Mn Mn Tl Ho Tl Ho Tl Ho Tl Ho", "substrate_atoms": 16, "positions_from_the_learned_potential_A": [[0.0, 0.0, 7.52], [1.9, 1.9, 7.52], [0.0, 1.9, 9.34], [1.9, 0.0, 9.34], [1.9, 1.9, 11.16], [0.0, 0.0, 11.16], [1.9, 0.0, 12.98], [0.0, 1.9, 12.98], [0.0, 0.0, 14.8], [1.9, 1.9, 14.8], [0.0, 1.9, 16.62], [1.9, 0.0, 16.62], [1.9, 1.9, 18.44], [0.0, 0.0, 18.44], [1.9, 0.0, 20.26], [0.0, 1.9, 20.26], [1.85, 1.99, 35.68], [3.75, 0.09, 34.0], [1.86, 2.0, 32.18], [3.75, 0.09, 30.3], [1.85, 2.0, 28.49], [3.75, 0.09, 26.65], [1.86, 1.99, 24.83], [3.76, 0.07, 22.83]], "relaxed_positions_A": [[0.0, 0.0, 7.52], [1.9, 1.9, 7.52], [0.0, 1.9, 9.34], [1.9, 0.0, 9.34], [1.9, 1.9, 11.16], [0.0, 0.0, 11.16], [1.9, 0.0, 12.98], [0.0, 1.9, 12.98], [0.0, 0.0, 14.8], [1.9, 1.9, 14.8], [0.0, 1.9, 16.61], [1.9, -0.0, 16.61], [1.9, 1.9, 18.45], [0.0, -0.0, 18.36], [1.9, -0.0, 20.31], [0.0, 1.9, 20.31], [1.85, 1.98, 35.67], [3.75, 0.09, 33.99], [1.86, 1.99, 32.17], [3.75, 0.09, 30.29], [1.85, 1.99, 28.48], [3.75, 0.09, 26.61], [1.85, 1.99, 24.77], [3.76, 0.08, 22.76]], "largest_force_eV_per_A": 0.05}, "run_times": ["structure search with the learned potential PET-MAD and D3 (24 atoms): 58 s on 16 vCPUs (Intel Xeon).", "r²SCAN+rVV10 relaxation of a slab in our DFT code, 2 runs (8 to 24 atoms): 40 to 277 s each on 16 vCPUs (AMD EPYC).", "r²SCAN+rVV10 single point of a slab in our DFT code, 4 runs (8 to 24 atoms): 27 to 584 s each on 16 vCPUs (AMD EPYC, Intel Xeon).", "r²SCAN+rVV10 relaxation of a slab in our DFT code, 2 runs (16 atoms): 33 to 55 s each on 16 vCPUs (AMD EPYC, Intel Xeon).", "r²SCAN+rVV10 single point of a slab in our DFT code, 3 runs (16 to 24 atoms): 27 to 167 s each on 16 vCPUs (AMD EPYC).", "r²SCAN+rVV10 relaxation of a slab in our DFT code, 3 runs (8 to 24 atoms): 27 to 529 s each on 16 vCPUs (AMD EPYC)."]}